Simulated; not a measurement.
{"formula": "TaFeB", "space_group": "Pmma", "property": "altermagnetism and spin splitting", "method": {"name": "r²SCAN", "program": "dft", "known_error": "Its classing of a given order agreed with a second analysis for all 137 antiferromagnets in our tests, so it is as sure as the calculated order and structure."}, "notes": ["The values leave out spin–orbit coupling.", "The remaining notes are on the crystal's structure and ground state.", "r²SCAN puts the magnetic metals Cr, Fe and Co too low in energy beside many of their compounds, so one that has been made can seem unstable, most of all where that element is among its competing phases.", "A non-collinear magnetic order, of which none was calculated, may be lower.", "r²SCAN can give a metal moments that are too large, or that the real one lacks, and can choose the wrong order."], "caution": "The crystal's structure or ground state is in some doubt; see the notes after the results.", "values": {"is_altermagnet": false, "largest_spin_moment_within_a_sphere_μB": 1.6, "best_other_order_less_best_altermagnet_meV_per_magnetic_atom": -11}, "structure": {"cell": {"a": 10.392, "b": 3.16, "c": 6.021}, "sites": [["Ta", "2e", 0.25, 0, 0.1428], ["Ta", "4i", 0.0458, 0, 0.7596], ["Fe", "2f", 0.25, 0.5, 0.7922], ["Fe", "4j", 0.127, 0.5, 0.4259], ["B", "2e", 0.25, 0, 0.5493], ["B", "4j", 0.0859, 0.5, 0.0487]], "relaxed_in": "r²SCAN", "starting_structure": "a calculated one from the Alexandria database"}, "ground_state": {"method": "r²SCAN", "program": "dft", "energy_above_hull_meV_per_atom": 48, "magnetic_order": "antiferromagnetic", "kind_of_order_is_decided_in_this_method": false}, "notes_on_the_results": {"notes": ["In the calculated order, spins are opposed in half of the Fe1–Fe2 pairs at 2.55 Å and in all of the Fe2–Fe2 pairs at 2.56 Å. An element's sites are numbered as they come in the structure. The real crystal's pattern can be another.", "It isn't an altermagnet, since an inversion takes one spin's atoms to the other's, which makes the two spins' bands the same at every k-point. Of the orders that were searched, the best altermagnet lies 11 meV per Fe higher. That compares the best order of each sort on the structure and k-points of the search's rougher runs, and so leaves out what each gains by relaxing.", "The remaining notes are on the crystal's structure and ground state.", "Another structure of this formula, one from the Materials Project in space group P-62m, lies 16 meV per atom below the crystal.", "The magnetic order is undecided, since the lowest states are too close to rank with confidence.", "In its magnetic order, a distortion shifts atoms by up to 0.01 Å, which is averaged out in the structure that is given."]}}